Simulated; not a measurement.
{"formula": "C7H3ClN4", "space_group": "P2_1/c", "property": "Bader charges", "method": {"name": "r²SCAN+rVV10, with Bader's analysis of the density", "program": "our DFT code", "known_error": "In our tests on over 100 crystals, our DFT code's and VASP's mean charges of an element differed by 0.01 e in the median, and by about 0.3 e at most, in perchlorates, where our DFT code's match a calculation with all the electrons."}, "notes": ["Sites are numbered by element in the order of the structure's list, and are given only where an element's atoms differ by 0.05 e or more.", "A Bader charge is not an oxidation state: in a salt it's usually smaller, and in an alloy it also counts how the atoms share the space.", "Our own script averages the atoms' charges, and gives any maximum of the density on a bond between two like atoms of a non-metal or metalloid to those atoms.", "The remaining notes are on the crystal's structure and ground state.", "In a crystal of molecules, the gap in r²SCAN+rVV10 was typically 35 to 45% narrower than by G₀W₀ in our tests."], "structure": {"cell": {"a": 5.707, "b": 7.856, "c": 16.675, "beta": 106.06}, "sites": [["C", "4e", 0.0489, 0.224, 0.4868], ["C", "4e", 0.0576, 0.7242, 0.3761], ["C", "4e", 0.087, 0.2078, 0.5741], ["C", "4e", 0.1264, 0.6748, 0.5689], ["C", "4e", 0.1912, 0.169, 0.745], ["C", "4e", 0.2078, 0.1405, 0.4491], ["C", "4e", 0.337, 0.0949, 0.7022], ["H", "4e", 0.2312, 0.1572, 0.8118], ["H", "4e", 0.3991, 0.0577, 0.5903], ["H", "4e", 0.4983, 0.0212, 0.7309], ["N", "4e", 0.0081, 0.742, 0.2958], ["N", "4e", 0.2561, 0.5958, 0.6218], ["N", "4e", 0.2804, 0.1154, 0.6189], ["N", "4e", 0.3375, 0.0687, 0.418], ["Cl", "4e", 0.3201, 0.614, 0.4242]], "relaxed_in": "r²SCAN+rVV10", "starting_structure": "a measured one from the Crystallography Open Database"}, "values": {"mean_charges_e": {"C": 0.65, "H": 0.27, "N": -1.3, "Cl": -0.19}, "charges_of_unlike_sites_e": {"C1": 0.24, "C2": 0.85, "C3": 0.57, "C4": 0.95, "C5": 0.59, "C6": 0.91, "C7": 0.47, "H1": 0.12, "H2": 0.53, "H3": 0.17, "N1": -1.26, "N2": -1.28, "N3": -1.35, "N4": -1.32}, "mean_basin_volumes_Å3": {"C": 9.1, "H": 4.8, "N": 18.4, "Cl": 26.2}}, "ground_state": {"method": "r²SCAN+rVV10", "program": "our DFT code", "energy_above_hull_meV_per_atom": 394, "magnetic_order": "none"}, "notes_on_the_results": {"notes": ["The remaining notes are on the crystal's structure and ground state.", "Its volume ends 5% smaller than in the measured structure from which it began. The calculation leaves out thermal and zero-point expansion."]}, "run_times": {"this_property": ["Our DFT code, r²SCAN+rVV10 single point with Bader charges (60 atoms, 60 k-points): 49 s on 16 vCPUs (Intel Xeon)."]}}